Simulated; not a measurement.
{"formula": "La7GeP5", "space_group": "Cmcm", "property": "electric field gradients and quadrupole couplings", "method": {"name": "r²SCAN+rVV10", "program": "dft", "known_error": "In our tests on 74 crystals, none a known magnet or with a U, 83 quadrupole couplings lay typically 10% from the measured ones, but small ones can be far off, and in four salts with nearly degenerate d orbitals Fe's Mössbauer splittings were mostly 1.6 to 3 times too large."}, "notes": ["The gradients are for atoms at rest. Vzz is the tensor's principal value of largest size. A coupling is the size of eQVzz/h, for the isotope's tabulated quadrupole moment Q (Stone, IAEA, INDC(NDS)-0833, 2021). A site's number counts its element's sites in the structure's order.", "The gradients are those of the magnetic state, whose order, uneven filling of the orbitals or slight distortion can give a site a gradient or an asymmetry that the structure's symmetry forbids. Where it makes a site's atoms differ, the largest is given. An NQR line leaves out the hyperfine field of that order, which would split it.", "The remaining notes are on the crystal's structure and ground state.", "r²SCAN+rVV10 can give a metal moments that are too large, or that the real one lacks, and can choose the wrong order."], "caution": "Some of these results are doubtful; see the notes after them.", "structure": {"cell": {"a": 4.272, "b": 14.004, "c": 25.162}, "sites": [["La", "4c", 0, 0.4556, 0.25], ["La", "8f", 0, 0.0879, 0.6062], ["La", "8f", 0, 0.1829, 0.1769], ["La", "8f", 0, 0.363, 0.5354], ["Ge", "4c", 0, 0.7982, 0.25], ["P", "4a", 0, 0, 0], ["P", "8f", 0, 0.2736, 0.0741], ["P", "8f", 0, 0.4533, 0.6448]], "relaxed_in": "r²SCAN+rVV10", "starting_structure": "a calculated one from the Alexandria database"}, "values": {"sites": {"La1": {"Vzz_1e21_V_per_m2": -6.24, "asymmetry": 0.39, "Vzz_axis": "along c", "isotope": "139La", "quadrupole_coupling_size_MHz": 31.1, "highest_NQR_line_MHz": 6.56}, "La2": {"Vzz_1e21_V_per_m2": 10.4, "asymmetry": 0.03, "Vzz_axis": "towards a neighbouring P", "isotope": "139La", "quadrupole_coupling_size_MHz": 51.8, "highest_NQR_line_MHz": 11.1}, "La3": {"Vzz_1e21_V_per_m2": 10.4, "asymmetry": 0.39, "Vzz_axis": "at 12° to its shortest bond (to P)", "isotope": "139La", "quadrupole_coupling_size_MHz": 51.8, "highest_NQR_line_MHz": 10.9}, "La4": {"Vzz_1e21_V_per_m2": 0.89, "asymmetry": 0.04, "Vzz_axis": "at 71° to its shortest bond (to P)", "isotope": "139La", "quadrupole_coupling_size_MHz": 4.41, "highest_NQR_line_MHz": 0.945}, "Ge": {"Vzz_1e21_V_per_m2": -6.31, "asymmetry": 0.55, "isotope": "73Ge", "quadrupole_coupling_size_MHz": 29.9, "highest_NQR_line_MHz": 4.86}, "P1": {"Vzz_1e21_V_per_m2": -0.55, "asymmetry": 0.47}, "P2": {"Vzz_1e21_V_per_m2": -0.41, "asymmetry": 0.97}, "P3": {"Vzz_1e21_V_per_m2": -0.1, "asymmetry": 0.29}}}, "ground_state": {"method": "r²SCAN+rVV10", "program": "dft", "energy_above_hull_meV_per_atom": 0, "magnetic_order": "ferromagnetic", "kind_of_order_is_decided_in_this_method": false}, "notes_on_the_results": {"notes": ["At La4, a coarser mesh of k-points changes the gradient by 7%.", "At Ge, P1, P2 and P3, a coarser mesh of k-points may change the gradient by up to a quarter, or by 0.04 × 10²¹ V/m² where it is small.", "Where the asymmetry is near 1, Vzz's sign and axis say little.", "The remaining notes are on the crystal's structure and ground state.", "The magnetic order is undecided, since a rougher run with opposed spins, which are slight within the atomic spheres, ended near or below parallel spins and wasn't followed up."]}, "run_times": {"this_property": ["r²SCAN+rVV10 single point with electric field gradients, 2 runs (26 atoms, spin-polarised): 92 s (80 k-points) and 2.7 min (160 k-points) on 16 vCPUs (AMD EPYC)."]}}